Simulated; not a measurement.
{"series": "Guests making the same hops into vacancies of amorphous WN, in which only the guest changes", "guest": "Ti", "host": "amorphous WN", "what": "One Ti atom on a site of W, hopping into a vacancy of that site's element beside it. A real glass needn't diffuse by vacancies, which can close up, above all when it's warm.", "method": "Plane-wave PAW DFT in our DFT code, in neutral cells at the host's own lattice, with a Gaussian smearing of 0.1 eV and no vibrational terms. r²SCAN relaxed the atoms to about 0.025 eV/Å, and ran climbing-image elastic bands to 0.06, at the one k-point (¼, ¼, ¼) and without the program's default test that a top has only one unstable direction. Its energies are single points with a search for lower electronic states, on a shifted 2×2×2 mesh, with a smooth cutoff centred on 510 eV, and are extrapolated to no smearing. PBEsol and RPBE have the same structures, scaled to the host's volume in that functional, with no relaxation or search of their own, so a very low barrier can come out negative. They start from r²SCAN's state, or for a foreign guest from V to Ni afresh, with a moment on it.", "search": "The learned potential PET-MAD-S 1.6 tried 24 random vacancies, each with up to three of its nearest like atoms. 24 stayed open at both ends of a hop with a barrier, and each took its easiest such hop. r²SCAN ran 12 of them for the host's own atom, and these are among those that it confirmed. So they aren't a fair sample of all its sites, and probably favour that atom over a guest. A guest starts from that atom's band. The potential also relaxed three bowed paths for it, and r²SCAN ran the lowest that went another way, if that was about as low. Other neighbours' hops, and the vacancy's way back round the guest, weren't tried.", "definitions": "The substitution energy is that of exchanging a host atom for the guest, with both elements as reservoirs. It and the binding count from any lower state to which the host relaxed once its atom was put back (host_settled_by_eV). A vacancy's formation energy is against its own element too. The binding is positive where the guest makes the vacancy cheaper to form. The barrier is the path's top over its start. The activation over the host's own atom is the guest's barrier, less that atom's on the same hop and less the binding. An element's reference is its crystal, relaxed in each functional: hexagonal close-packed Ti; body-centred cubic W. A rate is (kT/h) exp(−barrier/kT), with that prefactor assumed, for a guest that is already at the start. It ignores the hop back, and so is no rate of diffusion. Neighbours lie within 0.45 Å of the sum of the two covalent radii. Charges and volumes are Bader's, and are null where the program warned of unstable basins at or beside the guest, and for Be, whose charges proved erratic. Moments are Hirshfeld's, and in a host that is otherwise no magnet a small one on the cell alone may be an artefact. atoms_near lists those within 3.6 Å of the guest, by their x, y and z from it in Å. band is at the one k-point, and gives each image's distance of the guest from its start in Å, and its energy in eV. Of the other bands, an unfinished one was usually stopped as too high, so its top is no saddle, and one to no well ends under 0.05 eV below its top. band's_warnings are the program's own codes. estimated_change_at_a_relaxed_volume_eV comes from the pressures and the bulk modulus, and isn't included in any value.", "lab_check": "This sort of host hasn't been checked. In metallic glasses, changes between guests in the main method's mean activation over the host's own atom missed those in measured activation energies of diffusion by 105% of their size.", "known_errors": "Sites differ, and one guest's barriers in one host scatter by a median 60% of their mean. A missed path leaves a barrier too high. Twice as many bowed paths from another seed moved 48 barriers by a mean of 0.000 eV (0.0% of their mean size). Going from the one k-point to the mesh moved 1309 barriers of voids and vacancies by a mean of 0.05 eV (5% of their mean size), and a 3×3×3 mesh then moved 16 voids' barriers by a mean of 0.02 eV (1% of their mean size). VASP's r²SCAN, on the same structures, differed from 23 barriers by a mean of 0.005 eV (0.5% of their mean size). The test of a top's order left 13 voids' barriers unchanged, 12 of them in metallic glasses. Three more, in trial cells of nitrides, gave no comparison, as the repeat found a lower start. No larger cell was tried.", "the_host": {"cells": "3 periodic cells with no surface, chosen from four or five for a low energy and no strong Bragg peak, though so small a cell can be partly ordered or demixed. Learned potentials quenched them from the melt (NEP89, under 1 GPa, at about 200 and 500 K/ps; PET-MAD-S 1.6 at about 300 K/ps), with springs to keep hot anions from pairing. The learned PET-MAD-S 1.6 annealed each briefly and kept whichever of 360 or more local disturbances, swaps of unlike atoms among them, lowered it, and r²SCAN relaxed it to about zero stress. Such a glass can still settle further, and a deposited film can be more porous, less pure or crystalline.", "atoms_in_a_cell": {"N": 56, "W": 56}, "in_r²SCAN_without_spin": {"density_g_cm3": 14.01, "one_cell's_rough_bulk_modulus_GPa": 280, "states_at_the_Fermi_level_per_eV_and_atom": 0.3, "mean_Bader_charges_e": {"N": -1.47, "W": 1.47}}}, "over_the_hops": {"on_W_sites": {"substitution_energy_eV": {"count": 4, "mean": {"r²SCAN": -2.57, "PBEsol": -2.35, "RPBE": -2.37}, "r²SCAN's_range": [-2.84, -2.27], "r²SCAN's_standard_error": 0.12, "methods'_agreement_beyond_0.05_eV": {"on_each_member's_sign": {"agree": 4, "disagree": 0}, "on_each_pair's_order": {"agree": 5, "disagree": 0, "too_close_to_tell": 1}}}, "binding_to_the_vacancy_eV": {"count": 4, "mean": {"r²SCAN": -0.14, "PBEsol": -0.21, "RPBE": -0.18}, "r²SCAN's_range": [-0.67, 0.3], "r²SCAN's_standard_error": 0.21, "methods'_agreement_beyond_0.05_eV": {"on_each_member's_sign": {"agree": 3, "disagree": 0, "too_close_to_tell": 1}, "on_each_pair's_order": {"agree": 6, "disagree": 0}}}, "barrier_eV": {"count": 4, "mean": {"r²SCAN": 0.55, "PBEsol": 0.6, "RPBE": 0.53}, "r²SCAN's_range": [0.29, 0.81], "r²SCAN's_standard_error": 0.12, "methods'_agreement_beyond_0.05_eV": {"on_each_member's_sign": {"agree": 4, "disagree": 0}, "on_each_pair's_order": {"agree": 5, "disagree": 0, "too_close_to_tell": 1}}}, "activation_over_the_host's_own_atom_eV": {"count": 4, "mean": {"r²SCAN": -0.53, "PBEsol": -0.38, "RPBE": -0.46}, "r²SCAN's_range": [-0.75, -0.27], "r²SCAN's_standard_error": 0.13, "methods'_agreement_beyond_0.05_eV": {"on_each_member's_sign": {"agree": 4, "disagree": 0}, "on_each_pair's_order": {"agree": 4, "disagree": 1, "too_close_to_tell": 1}}}}}, "hops": [{"hop": 1, "cell": 1, "between_sites_of": "W", "barrier_eV": {"r²SCAN": 0.42, "PBEsol": 0.47, "RPBE": 0.34}, "end_over_start_eV": {"r²SCAN": -1.22, "PBEsol": -1.2, "RPBE": -1.08}, "substitution_energy_eV": {"r²SCAN": -2.61, "PBEsol": -2.32, "RPBE": -2.41}, "binding_to_the_vacancy_eV": {"r²SCAN": 0.3, "PBEsol": 0.3, "RPBE": 0.15}, "activation_over_the_host's_own_atom_eV": {"r²SCAN": -0.74, "PBEsol": -0.7, "RPBE": -0.6}, "barrier_of_the_host's_own_atom_eV": {"r²SCAN": 0.86, "PBEsol": 0.86, "RPBE": 0.79}, "vacancy's_formation_energy_with_no_guest_eV": {"PBEsol": 2.28, "RPBE": 1.37}, "log10_of_the_hop's_rate_per_s": {"100 °C": {"r²SCAN": 7.2, "PBEsol": 6.6, "RPBE": 8.3, "spread": 1.7}, "400 °C": {"r²SCAN": 10.0, "PBEsol": 9.7, "RPBE": 10.6, "spread": 0.9}}, "in_r²SCAN": {"with_no_vacancy": {"distance_from_the_site_Å": 0.2, "neighbours": {"N": {"count": 5, "shortest_Å": 2.04, "mean_Å": 2.19}, "W": {"count": 11, "shortest_Å": 2.83, "mean_Å": 3.09}}, "charge_e": 1.63, "volume_Å³": 8.9, "moment_μB": 0.0}, "at_the_start": {"neighbours": {"N": {"count": 5, "shortest_Å": 2.04, "mean_Å": 2.17}, "W": {"count": 10, "shortest_Å": 2.82, "mean_Å": 3.08}}, "charge_e": 1.71, "volume_Å³": 9.0, "moment_μB": 0.0, "atoms_near": "N 0.88 -0.44 -1.79; N 0.89 1.67 1.00; N -1.72 -1.30 0.26; N 0.03 -0.72 2.06; N -1.57 0.69 -1.56; W 1.51 -1.95 1.36; W -2.81 0.60 0.06; W 2.53 -1.01 -1.02; W 2.37 1.88 -0.61; W -0.87 2.49 1.69; W -0.39 0.06 -3.14; W -1.18 -2.58 1.45; W -1.79 0.07 2.64; W 1.35 0.55 2.88; W -0.91 2.67 -1.61; N -1.98 2.59 0.11; N 1.07 2.69 -1.72; N -1.35 -1.80 -2.62; N 1.95 -2.96 -0.35"}, "at_the_top": {"neighbours": {"N": {"count": 5, "shortest_Å": 1.81, "mean_Å": 2.17}, "W": {"count": 7, "shortest_Å": 2.85, "mean_Å": 3.07}}, "charge_e": 1.81, "volume_Å³": 9.1, "moment_μB": 0.0, "atoms_near": "N -1.14 -1.33 0.47; N -1.07 1.37 -1.08; N 1.34 0.27 -1.58; N 0.37 -0.03 2.25; N -0.92 -1.00 -2.24; W 1.96 -1.13 1.73; W -2.53 1.52 0.29; W 0.02 0.83 -2.85; W 2.92 -0.24 -0.70; W -0.72 -2.16 2.04; N 1.28 2.51 1.35; N 2.27 -2.19 -0.01; W -1.40 0.81 2.89; W -2.61 0.04 -2.06"}, "moving_most_across_the_top": "the guest", "at_the_end": {"neighbours": {"N": {"count": 5, "shortest_Å": 1.92, "mean_Å": 2.12}, "W": {"count": 10, "shortest_Å": 2.91, "mean_Å": 3.21}}, "charge_e": 1.89, "volume_Å³": 8.4, "moment_μB": 0.0}, "jump_Å": 2.49, "neighbours_left_behind": 9, "other_atoms_that_moved_over_1_Å": [], "band": [[0.0, 0.0], [0.2, 0.16], [0.5, 0.28], [0.9, 0.39], [1.2, 0.26], [1.5, 0.05], [1.7, -0.2], [2.0, -0.67], [2.3, -1.1], [2.4, -1.19], [2.5, -1.27]], "moved_with_spin": false, "rise_in_the_cell's_pressure_from_start_to_top_GPa": 0.27, "estimated_change_at_a_relaxed_volume_eV": {"barrier": 0.0}}}, {"hop": 2, "cell": 1, "between_sites_of": "W", "barrier_eV": {"r²SCAN": 0.29, "PBEsol": 0.23, "RPBE": 0.27}, "end_over_start_eV": {"r²SCAN": -0.43, "PBEsol": -0.54, "RPBE": -0.36}, "substitution_energy_eV": {"r²SCAN": -2.56, "PBEsol": -2.37, "RPBE": -2.41}, "binding_to_the_vacancy_eV": {"r²SCAN": -0.21, "PBEsol": -0.34, "RPBE": -0.19}, "activation_over_the_host's_own_atom_eV": {"r²SCAN": -0.35, "PBEsol": -0.21, "RPBE": -0.26}, "barrier_of_the_host's_own_atom_eV": {"r²SCAN": 0.85, "PBEsol": 0.78, "RPBE": 0.73}, "vacancy's_formation_energy_with_no_guest_eV": {"r²SCAN": 1.59, "PBEsol": 1.97, "RPBE": 1.27}, "log10_of_the_hop's_rate_per_s": {"100 °C": {"r²SCAN": 9.0, "PBEsol": 9.8, "RPBE": 9.2, "spread": 0.8}, "400 °C": {"r²SCAN": 11.0, "PBEsol": 11.4, "RPBE": 11.1, "spread": 0.4}}, "in_r²SCAN": {"with_no_vacancy": {"distance_from_the_site_Å": 0.3, "neighbours": {"N": {"count": 4, "shortest_Å": 1.99, "mean_Å": 2.12}, "W": {"count": 11, "shortest_Å": 2.76, "mean_Å": 3.24}}, "charge_e": 1.68, "volume_Å³": 9.8, "moment_μB": 0.0}, "at_the_start": {"neighbours": {"N": {"count": 4, "shortest_Å": 1.9, "mean_Å": 2.08}, "W": {"count": 9, "shortest_Å": 2.83, "mean_Å": 3.28}}, "charge_e": 1.8, "volume_Å³": 9.9, "moment_μB": 0.0}, "at_the_top": {"neighbours": {"N": {"count": 4, "shortest_Å": 1.83, "mean_Å": 2.13}, "W": {"count": 10, "shortest_Å": 2.91, "mean_Å": 3.34}}, "charge_e": 1.84, "volume_Å³": 9.7, "moment_μB": 0.0, "atoms_near": "N -0.11 -0.99 1.54; N 0.01 -1.22 -1.51; N -2.03 0.61 -0.01; N 2.10 0.56 1.46; W -0.24 0.32 -2.89; N -2.11 -2.27 -0.06; W 0.43 2.94 -0.94; W 1.32 2.38 1.64; W -0.16 -2.97 1.22; W -2.09 2.57 -0.03; W 2.98 1.47 -0.12; N -0.46 3.15 1.05; W -0.98 -0.78 3.28; W -1.62 -2.15 -2.31; N -2.21 0.67 2.71"}, "moving_most_across_the_top": "the guest", "at_the_end": {"neighbours": {"N": {"count": 4, "shortest_Å": 1.89, "mean_Å": 1.96}, "W": {"count": 9, "shortest_Å": 2.92, "mean_Å": 3.16}}, "charge_e": 1.87, "volume_Å³": 8.7, "moment_μB": 0.0}, "jump_Å": 2.22, "neighbours_left_behind": 8, "other_atoms_that_moved_over_1_Å": [], "band": [[0.0, 0.0], [0.3, 0.13], [0.6, 0.31], [1.1, 0.33], [1.4, 0.34], [1.6, 0.32], [1.9, 0.07], [2.2, -0.15], [2.2, -0.29]], "moved_with_spin": false, "rise_in_the_cell's_pressure_from_start_to_top_GPa": -0.14, "estimated_change_at_a_relaxed_volume_eV": {"barrier": 0.0}}}, {"hop": 3, "cell": 2, "between_sites_of": "W", "barrier_eV": {"r²SCAN": 0.81, "PBEsol": 0.87, "RPBE": 0.77}, "end_over_start_eV": {"r²SCAN": -0.74, "PBEsol": -0.63, "RPBE": -0.63}, "substitution_energy_eV": {"r²SCAN": -2.84, "PBEsol": -2.6, "RPBE": -2.53}, "binding_to_the_vacancy_eV": {"r²SCAN": -0.67, "PBEsol": -0.68, "RPBE": -0.65}, "activation_over_the_host's_own_atom_eV": {"r²SCAN": -0.27, "PBEsol": -0.22, "RPBE": -0.28}, "barrier_of_the_host's_own_atom_eV": {"r²SCAN": 1.75, "PBEsol": 1.77, "RPBE": 1.7}, "vacancy's_formation_energy_with_no_guest_eV": {"r²SCAN": 1.21, "PBEsol": 1.61, "RPBE": 0.85}, "log10_of_the_hop's_rate_per_s": {"100 °C": {"r²SCAN": 2.0, "PBEsol": 1.2, "RPBE": 2.5, "spread": 1.3}, "400 °C": {"r²SCAN": 7.1, "PBEsol": 6.7, "RPBE": 7.4, "spread": 0.7}}, "in_r²SCAN": {"with_no_vacancy": {"distance_from_the_site_Å": 0.2, "neighbours": {"N": {"count": 5, "shortest_Å": 1.99, "mean_Å": 2.06}, "W": {"count": 9, "shortest_Å": 2.82, "mean_Å": 3.18}}, "charge_e": 1.87, "volume_Å³": 8.4, "moment_μB": 0.0}, "at_the_start": {"neighbours": {"N": {"count": 5, "shortest_Å": 1.79, "mean_Å": 2.04}, "W": {"count": 7, "shortest_Å": 2.84, "mean_Å": 3.19}}, "charge_e": 1.96, "volume_Å³": 8.4, "moment_μB": 0.0, "atoms_near": "N -1.68 -0.07 -0.59; N 0.95 1.51 -1.03; N -0.20 1.28 1.61; N 1.71 -0.98 -0.61; N 0.34 -1.68 1.39; W 0.54 2.75 0.47; W 2.23 -1.28 1.48; W 2.83 0.77 -0.77; N 2.44 0.66 1.93; W -2.97 -1.31 -0.10; N -2.58 -0.83 1.94; W -1.20 -2.29 2.16; W -1.30 0.44 3.11; W 1.51 -2.56 -1.83"}, "at_the_top": {"neighbours": {"N": {"count": 4, "shortest_Å": 1.81, "mean_Å": 2.1}, "W": {"count": 6, "shortest_Å": 2.95, "mean_Å": 3.24}}, "charge_e": 1.92, "volume_Å³": 9.9, "moment_μB": 0.0, "atoms_near": "N -1.80 0.03 0.20; N 1.02 1.55 -0.43; N 1.69 -1.02 0.30; N -0.23 1.21 2.40; W 0.50 2.62 1.26; W 2.86 0.75 0.04; N 0.31 -1.89 2.29; W 1.51 -2.58 -0.97; N -0.07 0.22 -3.17; W -2.98 -1.27 0.76; W 2.15 -1.31 2.33; N -2.46 -2.27 -0.84; N -0.01 -3.47 -0.33"}, "moving_most_across_the_top": "the guest", "at_the_end": {"neighbours": {"N": {"count": 4, "shortest_Å": 1.91, "mean_Å": 1.97}, "W": {"count": 8, "shortest_Å": 3.01, "mean_Å": 3.27}}, "charge_e": 1.94, "volume_Å³": 8.7, "moment_μB": 0.0}, "jump_Å": 2.46, "neighbours_left_behind": 8, "other_atoms_that_moved_over_1_Å": [], "band": [[0.0, 0.0], [0.3, 0.3], [0.8, 0.79], [1.3, 0.3], [1.6, -0.12], [1.7, -0.24], [1.7, -0.19], [1.9, 0.12], [2.2, -0.43], [2.5, -0.66]], "moved_with_spin": false, "rise_in_the_cell's_pressure_from_start_to_top_GPa": -0.17, "estimated_change_at_a_relaxed_volume_eV": {"barrier": 0.0}}}, {"hop": 4, "cell": 3, "between_sites_of": "W", "doubts": ["Some of these results are doubtful; see the notes after them."], "barrier_eV": {"r²SCAN": 0.69, "PBEsol": 0.85, "RPBE": 0.76}, "end_over_start_eV": {"r²SCAN": -0.24, "PBEsol": -0.18, "RPBE": 0.01}, "substitution_energy_eV": {"r²SCAN": -2.27, "PBEsol": -2.12, "RPBE": -2.15}, "binding_to_the_vacancy_eV": {"r²SCAN": 0.04, "PBEsol": -0.12, "RPBE": -0.03}, "activation_over_the_host's_own_atom_eV": {"r²SCAN": -0.75, "PBEsol": -0.41, "RPBE": -0.69}, "barrier_of_the_host's_own_atom_eV": {"r²SCAN": 1.4, "PBEsol": 1.37, "RPBE": 1.48}, "vacancy's_formation_energy_with_no_guest_eV": {"r²SCAN": 0.33, "PBEsol": 0.96, "RPBE": -0.12}, "log10_of_the_hop's_rate_per_s": {"100 °C": {"r²SCAN": 3.6, "PBEsol": 1.5, "RPBE": 2.6, "spread": 2.1}, "400 °C": {"r²SCAN": 8.0, "PBEsol": 6.8, "RPBE": 7.5, "spread": 1.2}}, "in_r²SCAN": {"with_no_vacancy": {"distance_from_the_site_Å": 0.1, "neighbours": {"N": {"count": 5, "shortest_Å": 1.99, "mean_Å": 2.11}, "W": {"count": 8, "shortest_Å": 2.59, "mean_Å": 3.1}}, "volume_Å³": 8.5, "moment_μB": 0.0}, "at_the_start": {"neighbours": {"N": {"count": 5, "shortest_Å": 1.88, "mean_Å": 2.1}, "W": {"count": 6, "shortest_Å": 2.62, "mean_Å": 3.05}}, "charge_e": 1.85, "volume_Å³": 8.3, "moment_μB": 0.0, "atoms_near": "N 1.27 -1.33 -0.35; N -1.68 -0.95 0.41; N 0.60 0.34 1.90; N 0.45 1.53 -1.50; N -1.18 2.03 0.68; W 0.96 2.25 0.95; W -2.71 0.77 -0.14; W 0.59 -2.18 -2.03; W -2.04 -1.79 -1.41; W 3.13 -1.02 -0.63; W 1.44 0.59 -3.01"}, "at_the_top": {"neighbours": {"N": {"count": 3, "shortest_Å": 1.84, "mean_Å": 1.87}, "W": {"count": 8, "shortest_Å": 2.92, "mean_Å": 3.26}}, "charge_e": 1.88, "volume_Å³": 9.5, "moment_μB": 0.0}, "moving_most_across_the_top": "the guest", "at_the_end": {"neighbours": {"N": {"count": 5, "shortest_Å": 1.94, "mean_Å": 2.02}, "W": {"count": 5, "shortest_Å": 2.79, "mean_Å": 2.95}}, "charge_e": 1.98, "volume_Å³": 7.9, "moment_μB": 0.0}, "jump_Å": 2.34, "neighbours_left_behind": 7, "other_atoms_that_moved_over_1_Å": [], "band": [[0.0, 0.0], [0.4, 0.33], [0.9, 0.72], [1.5, -0.03], [1.9, -0.66], [1.9, -0.77], [2.0, -0.67], [2.0, -0.67], [2.0, -0.29], [2.3, -0.32], [2.3, -0.24]], "band's_warnings": ["neb_end_point"], "moved_with_spin": false, "rise_in_the_cell's_pressure_from_start_to_top_GPa": 0.44, "estimated_change_at_a_relaxed_volume_eV": {"barrier": -0.02}}, "notes_on_the_results": {"doubts": ["Between its ends the band dips 0.5 eV below both, so the barrier isn't that of leaving the lowest state on the way."]}}], "run_times": ["r²SCAN relaxations and elastic bands in our DFT code, for a hop into a vacancy, 4 runs (111 atoms): 33 to 55 s each on one H200.", "searches for lower electronic states, and single points in r²SCAN, PBEsol and RPBE, in our DFT code, 9 runs (111 to 112 atoms): 30 to 101 s each on one H200.", "a search for paths on the learned potential PET-MAD-S 1.6, 4 runs (111 atoms): 581 to 1,464 s each on 4 vCPUs (AMD EPYC).", "r²SCAN relaxations and elastic bands in our DFT code, for a hop into a vacancy, 4 runs (111 atoms): 573 to 777 s each on 16 vCPUs (AMD EPYC).", "r²SCAN relaxations in our DFT code, of a guest on the host's site, 4 runs (112 atoms): 170 to 197 s each on 8 vCPUs (AMD EPYC).", "searches for lower electronic states, and single points in r²SCAN, PBEsol and RPBE, in our DFT code, 4 runs (112 atoms): 839 to 1,164 s each on 16 vCPUs (AMD EPYC).", "r²SCAN relaxation of an element's crystal in our DFT code, 2 runs (1 to 2 atoms): 9 to 12 s each on 8 vCPUs (AMD EPYC).", "PBEsol relaxation of an element's crystal in our DFT code, 2 runs (1 to 2 atoms): 7 to 8 s each on 8 vCPUs (AMD EPYC).", "RPBE relaxation of an element's crystal in our DFT code, 2 runs (1 to 2 atoms): 8 s each on 8 vCPUs (AMD EPYC).", "searches for lower electronic states, and single points in r²SCAN, PBEsol and RPBE, in our DFT code, 2 runs (112 atoms): 30 to 36 s each on one H100."]}